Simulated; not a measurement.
{"formula": "LuV2O6", "space_group": "P-1", "property": "Bader charges", "method": {"name": "r²SCAN+U (U = 1 eV on V), with Bader's analysis of the density", "program": "our DFT code", "known_error": "In our tests on over 100 crystals, our DFT code's and VASP's mean charges of an element differed by 0.01 e in the median, and by about 0.3 e at most, in perchlorates, where our DFT code's match a calculation with all the electrons."}, "notes": ["Sites are numbered by element in the order of the structure's list, and are given only where an element's atoms differ by 0.05 e or more.", "A Bader charge is not an oxidation state: in a salt it's usually smaller, and in an alloy it also counts how the atoms share the space.", "Our own script averages the atoms' charges, and gives any maximum of the density on a bond between two like atoms of a non-metal or metalloid to those atoms.", "The remaining notes are on the crystal's structure and ground state.", "r²SCAN+U can choose the wrong magnetic order, or give one to a crystal that really has none.", "A U can give moments to a compound with one d electron that really has none, as it does the metal SrVO₃, and VO₂, whose ions really pair.", "With a U, an order of the d orbitals can distort a crystal far more than it really does."], "caution": "The crystal's structure or ground state is in some doubt; see the notes after the results.", "values": {"mean_charges_e": {"Lu": 2.27, "V": 2.28, "O": -1.14}, "charges_of_unlike_sites_e": {"V1": 2.36, "V2": 2.2, "O1": -1.22, "O2": -1.11, "O3": -1.24, "O4": -1.06, "O5": -1.1, "O6": -1.09}, "mean_basin_volumes_Å3": {"Lu": 11.8, "V": 6.8, "O": 13.3}}, "structure": {"cell": {"a": 5.083, "b": 6.584, "c": 7.247, "alpha": 74.67, "beta": 69.52, "gamma": 69.78}, "sites": [["Lu", "2i", 0.0266, 0.0337, 0.2197], ["V", "2i", 0.2476, 0.3572, 0.3547], ["V", "2i", 0.2823, 0.3794, 0.8333], ["O", "2i", 0.1415, 0.3836, 0.1238], ["O", "2i", 0.1774, 0.4487, 0.5865], ["O", "2i", 0.188, 0.1199, 0.8971], ["O", "2i", 0.1988, 0.1053, 0.4491], ["O", "2i", 0.3478, 0.7061, 0.2243], ["O", "2i", 0.381, 0.6923, 0.7439]], "relaxed_in": "r²SCAN+U (U = 1 eV on V)", "starting_structure": "a calculated one from the Alexandria database"}, "ground_state": {"method": "r²SCAN+U", "program": "our DFT code", "energy_above_hull_meV_per_atom": 63, "magnetic_order": "antiferromagnetic", "kind_of_order_is_decided_in_this_method": false}, "notes_on_the_results": {"notes": ["The remaining notes are on the crystal's structure and ground state.", "The crystal's relaxation began in space group C2/m with 9 atoms in the primitive cell, and didn't keep that symmetry.", "Against the structure on which the magnetic orders were first compared, the lowest one's relaxation strains the crystal by up to 1.5% and shifts atoms by up to 0.30 Å."]}, "run_times": {"this_property": ["Our DFT code, r²SCAN+U single point with Bader charges (36 atoms, 96 k-points, spin-polarised): 2.0 min on 16 vCPUs (AMD EPYC)."]}}